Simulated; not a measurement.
{"formula": "Ce2Y3PuS6", "space_group": "C2/m", "property": "relaxed structure and formation energy", "method": {"name": "r²SCAN", "program": "dft", "known_error": "On compounds of Pa to Cm in our tests, with or without rVV10, it missed over 50 measured formation enthalpies by 0.07 to 0.08 eV per atom and 147 volumes by 2.2% on average."}, "notes": ["A learned potential took the relaxation's first steps, and DFT finished it. No distortion of lower symmetry was looked for, except any that an order of spins or orbitals brings, so the crystal may be unstable against one.", "The values with spin–orbit coupling rest on a further run, with no atom moved and the spins started along c. All the others leave it out. With Pa to Cm we haven't tested the coupling's effect on the formation energy against measurement, and it can differ much between functionals and between programs.", "The hull is built from a list of measured and predicted phases of these elements, in the same method. Most of those were relaxed by a learned potential and then loosely by DFT, which in a few left the potential's cell as it was.", "In our tests the cohesive energies of 22 transition metals missed by 0.4 eV per atom on average, and a compound carries its elements' errors in proportion.", "In our tests the cohesive energies of Th to Cm missed by up to 1 eV per atom.", "The density takes Pu's mass number as 244.", "The states at the Fermi level are averaged over about 0.1 eV.", "A label such as Y1 counts that element's sites, in the structure's order.", "Our list of phases has no other structure of this formula, so none was compared.", "r²SCAN leaves the 4f electron of trivalent Ce at the Fermi level, which can make an insulator a metal. A partly filled 4f shell has several states in r²SCAN, and a calculation can end in one that is up to 0.1 eV per atom above the lowest.", "A partly filled 5f shell has several states in r²SCAN, and a calculation can end in one that is up to 0.1 eV per atom above the lowest, with another gap and another ranking of the magnetic orders. In our tests, r²SCAN's volumes for metals with moments on plutonium ran from 6% too small to 10% too large.", "The moments on plutonium are the spins alone, without the orbital moment, which opposes the spin and is usually as large or larger. The real moments on plutonium, and their order, may be quite different, and in many such metals they vanish. With five 5f electrons plutonium's real moment is about 1 μB at most, and with six it is zero, so a larger spin here doesn't mean a larger real moment.", "Plutonium has no stable isotope, so this crystal is radioactive.", "DFT can miss strong correlation in the 5f bands of plutonium, so the real states at the Fermi level may be quite different.", "r²SCAN can give a metal moments that are too large, or that the real one lacks, and can choose the wrong order.", "The moment on Ce is the spin alone, without the orbital moment, which opposes the spin and is usually larger."], "values": {"formation_energy_eV_per_atom": -2.292, "energy_above_hull_meV_per_atom": 3, "cohesive_energy_eV_per_atom": 5.73, "band_gap_eV": 0.0, "states_at_fermi_level_per_eV_per_atom": 0.61, "unenhanced_sommerfeld_coefficient_mJ_per_K2_per_mol_of_atoms": 1.43, "density_g_per_cm3": 6.08, "volume_Å3_per_atom": 22.37, "magnetic_order": "ferromagnetic", "kind_of_order_is_decided_in_this_method": true, "net_moment_μB_per_formula_unit": 7.93, "formation_energy_with_spin_orbit_eV_per_atom": -2.279, "band_gap_with_spin_orbit_eV": 0.0, "states_at_fermi_level_with_spin_orbit_per_eV_per_atom": 0.6, "dimensions_of_bonding": 3, "is_polar": false, "nearest_neighbours_Å": {"Y–S": 2.75, "Pu–S": 2.85, "Ce–S": 2.87}, "neighbours": {"Ce": "6 S (1 at 2.87, 4 at 2.88 and 1 at 2.89 Å), 2 Pu at 3.94 Å and 4 Ce (2 at 3.95 and 2 at 3.99 Å) [CeS₆ octahedron, angles 86 to 93°]", "Y1 and Y2": "6 S at 2.75 to 2.79 Å [YS₆ octahedron]", "Pu": "6 S (2 at 2.85 and 4 at 2.86 Å) [PuS₆ octahedron, angles 87 to 93°]", "S1": "3 Y at 2.76 Å and 3 Ce (2 at 2.88 and 1 at 2.89 Å)", "S2": "3 Y (2 at 2.75 and 1 at 2.79 Å), 1 Pu at 2.85 Å and 2 Ce at 2.88 Å", "S3": "3 Y (1 at 2.75 and 2 at 2.78 Å), 2 Pu at 2.86 Å and 1 Ce at 2.87 Å"}, "shortest_distances_of_other_pairs_Å": {"Y–Y": 3.95, "Pu–Pu": 3.95}, "lowest_mixture_of_other_formulas": [{"formula": "CeYS2", "space_group": "R-3m", "share_of_atoms": 0.667, "formation_energy_eV_per_atom": -2.317, "structure_is_by_analogy": true}, {"formula": "YPuS2", "space_group": "R-3m", "share_of_atoms": 0.333, "formation_energy_eV_per_atom": -2.249, "structure_is_by_analogy": true}], "energy_above_that_mixture_meV_per_atom": 3}, "structure": {"cell": {"a": 17.448, "b": 3.952, "c": 8.036, "beta": 104.3}, "sites": [["Ce", "4i", 0.3344, 0, 0.1683], ["Y", "2a", 0, 0, 0], ["Y", "4i", 0.3331, 0, 0.6664], ["Pu", "2c", 0, 0, 0.5], ["S", "4i", 0.1634, 0, 0.0919], ["S", "4i", 0.1684, 0, 0.5729], ["S", "4i", 0.4958, 0, 0.7541]], "relaxed_in": "r²SCAN", "before_relaxation": {"source": "a calculated one from the Alexandria database", "space_group": "C2/m", "cell": {"a": 17.313, "b": 3.944, "c": 7.963, "beta": 103.83}, "sites": [["Ce", "4i", 0.3332, 0, 0.166], ["Y", "2a", 0, 0, 0], ["Y", "4i", 0.3334, 0, 0.6664], ["Pu", "2c", 0, 0, 0.5], ["S", "4i", 0.164, 0, 0.0898], ["S", "4i", 0.1673, 0, 0.5771], ["S", "4i", 0.4979, 0, 0.751]]}}, "notes_on_the_results": {"notes": ["Through its 6 S, Ce shares edges with 4 Ce, 6 Y and 2 Pu, and corners with 6 Y. Through its 6 S, Y1 shares edges with 4 Ce, 6 Y and 2 Pu, and corners with 2 Ce and 4 Pu. Through its 6 S, Y2 shares edges with 4 Ce, 6 Y and 2 Pu, and corners with 5 Ce and 1 Pu. Through its 6 S, Pu shares edges with 4 Ce, 6 Y and 2 Pu, and corners with 6 Y.", "The formation energy is relative to fcc Ce, hcp Y (ferromagnetic in r²SCAN, unlike the real metal; the moments lower that metal by about 40 meV per Y atom), distorted δ-Pu (not its usual form, antiferromagnetic in r²SCAN, unlike the real metal) and orthorhombic S₈."]}, "run_times": {"relaxation_and_ground_state": ["The learned potential PET-OMat, first guess at the structure, which DFT may not use (12 atoms): 11 s on 4 vCPUs (AMD EPYC).", "r²SCAN single point (12 atoms, 36 k-points, spin-polarised): 75 s on 4 vCPUs (Intel Xeon).", "r²SCAN single point, 20 runs (spin-polarised): from 20 s (12 atoms, 162 k-points, light settings) to 15 min (12 atoms, 640 k-points) on 16 vCPUs, summing to 54 min.", "r²SCAN single point, 4 runs (spin-polarised): from 11 min (48 atoms, 40 k-points, light settings) to 3.4 h (48 atoms, 160 k-points) on 32 vCPUs (Intel Xeon), summing to 7.2 h.", "r²SCAN relaxation, 5 runs (spin-polarised): from 3.4 min (12 atoms, 160 k-points, 4 steps) to 2.7 h (48 atoms, 160 k-points, 5 steps) on 16 vCPUs, summing to 3.4 h.", "r²SCAN relaxation, 3 runs (spin-polarised): from 55 min (48 atoms, 40 k-points, 4 steps) to 3.6 h (48 atoms, 135 k-points, 4 steps) on 32 vCPUs (Intel Xeon), summing to 5.5 h.", "r²SCAN relaxation, with its SCF unconverged, 3 runs (spin-polarised): from 5.0 min (24 atoms, 96 k-points) to 44 min (48 atoms, 160 k-points) on 16 vCPUs (Intel Xeon), summing to 57 min.", "r²SCAN single point, with its SCF unconverged, 2 runs (spin-polarised): 8.9 min (24 atoms, 320 k-points) and 72 min (48 atoms, 160 k-points) on 16 vCPUs.", "r²SCAN relaxation, out of memory (48 atoms, 160 k-points, spin-polarised): 6 s on 32 vCPUs (Intel Xeon).", "r²SCAN single point with band energies, 3 runs (12 atoms, 640 k-points, bands at 239 k-points, spin-polarised): 4.4 to 12 min each on 16 vCPUs (Intel Xeon), summing to 21 min.", "r²SCAN single point with density of states (12 atoms, 80 k-points, 640-point k-mesh for the density of states, spin-polarised): 56 s on 16 vCPUs (Intel Xeon).", "r²SCAN+SOC single point with density of states (12 atoms, 80 k-points, 640-point k-mesh for the density of states): 6.2 min on 16 vCPUs (Intel Xeon).", "Together these used 517 vCPU-hours."]}}